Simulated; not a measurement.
{"subject": "A step of wet etching: the Ge–H bond of Ge(SiH₃)(OH)₂–H, attacked in water by OH⁻, with 3 further water molecules", "context": "The cluster is a free molecule that stands for one site of SiGe, with no lattice to hold it. The etchant is met in TMAH, KOH and ammonia baths. Clusters and etchants are crossed systematically, so this needn't be a workable etch, and one step's rate isn't a film's etch rate.", "cluster_smiles": "[OH][Ge:1]([OH])([SiH3])[H:2]", "etchant_smiles": "[OH-:3]", "numbered_atoms": "1 is the centre, 2 leaves it, and 3 or an atom like it attacks. Protons on N, O, S and halogens are free to move, so the names are of the starting forms.", "total_charge": -1, "method": {"search": "A learned potential (OrbMol-v2), with a correction for the solvent that we fitted to DFT, searched at random for the complexes, intermediates and saddles, with protons passing directly or by way of the other molecules. It kept only paths on which the named etchant breaks the named bond, though a water may bind the centre too, and which leave the cluster's other bonds whole. So an attack by another of the molecules, on another bond or on a capping group may be faster. Most of that search ran on a quicker network that we taught to copy the potential, which then refined the lowest. All structures are closed shells, so no path by way of radicals, or of the solid's own electrons and holes, was searched.", "structures_and_vibrations": "B3LYP-D4 in PySCF, in a C-PCM continuum of water with SMD's radii (but at least 2 Å for metals), then converged the lowest candidates, followed each saddle downhill to both its ends by relaxations in short steps, and gave the vibrations, by differences of its forces. Its basis is def2-SVP on H to F, and def2-TZVP on heavier atoms without the main groups' f functions, with diffuse functions on N, chalcogens and halogens. Every structure, vibration and energy here is from DFT or beyond. ", "energies": "Final energies are single points by PySCF, in the def2-TZVPD basis with density fitting, in SMD's continuum of water at 25 °C, with SMD18's radii for Br and I and at least 2 Å for each metal. Elements past Kr have def2's scalar-relativistic core potentials, and there is no other relativity, no spin–orbit coupling and no counterpoise correction. The second continuum is C-PCM, with 1.2 times the van der Waals radii (1.32 Å for H, and at least 2.4 Å for metals) and no surface tensions. The values in a vacuum are on the same structures. There most ions with two or more negative charges don't bind their last electrons, which only the basis holds in. CCSD(T) is a composite estimate of its basis limit in a vacuum, with ωB97M-V's solvation energy added: Hartree–Fock in quadruple zeta, MP2's correlation extrapolated from triple and quadruple zeta (both by PySCF), and Psi4's DLPNO-CCSD(T) less its local MP2 in triple zeta, with its normal cut-offs, but for a tight one on pairs and looser ones on triples. The bases are jun-cc-pV(n+d)Z for H, B to F and Al to Cl, cc-pwCVnZ for the d block, and aug-cc-pwCVnZ less its highest diffuse shell for the heavier p block, with core potentials from Cu on. The d block's outer cores and the heavier p block's d shells are correlated, and other cores are frozen. On 14 small reactions of ours, the local approximation was 0.014 eV (0.6% of their mean size) from canonical CCSD(T) on average, and at most 0.04 eV (3%), and bound every complex a little too weakly.", "charges_and_bond_orders": "Charges, Wiberg's bond orders (both in intrinsic atomic orbitals) and frontier levels are ωB97M-V's in SMD. Atoms are numbered by their lines in that point's own structure, and angles are in degrees.", "free_energies": "A free energy adds to each method's energy the zero-point and thermal terms of a rigid rotor and harmonic oscillator, with Grimme's free-rotor entropy for soft modes, at 1 mol/L. Each state is the lowest arrangement that was found for it, with no symmetry number or entropy of conformers, so values are for one bond. Changes of conformer and of hydrogen bonds, the moves of protons away from an intermediate's centre or within the reactants' and products' complexes, and a metal's uptake of water are all taken to be fast.", "barriers_and_rates": "The barrier is the largest rise in free energy along the path, from the separate reactants, their complex, or any intermediate that is reached before that rise's top. B3LYP-D4, with estimated thermal terms, judges which minima off the path are so reached. But where such a minimum seemed deep enough to raise the barrier, and its way in lay within about 30 kJ/mol of that top, ωB97M-V at 25 °C settles it for all methods. Every method's barrier is along the path that is lowest by ωB97M-V, which needn't be its own lowest. Rates are Eyring's, with no tunnelling or recrossing. The continuum is that of pure water at 25 °C at every temperature, which is a rough stand-in for a hot or concentrated bath, and its own entropy is counted in the energy. Bringing molecules together costs a gas's entropy here, so a barrier from the separate reactants probably grows too fast with temperature, by roughly 15 kJ/mol in 100 K, and these rates give no reliable activation energy."}, "known_errors": "These calculations missed their check against measurements, in every method. On 31 measured rates of molecules in water, ωB97M-V's barriers are 13 kJ/mol (17%) off on average, which is over a hundredfold in rate. It orders 49 of 53 clearly different pairs of molecules' rates rightly, but its differences are about as far off as the measured ones are large. Against 19 etch rates of Si, Ge and their compounds, each taken as one site's barrier, it's 27 kJ/mol (30%) off, and orders only 16 of 21 clear pairs rightly, so it doesn't predict selectivities. Its 22 activation energies are 30 kJ/mol (51%) too low on average. No molecule tested an oxidation, fluoride's attack on Si, or any bond of Si or Ge but Si–O, and nothing tested HfO₂, ZrO₂, a low-k film or any III–V compound but AlN. For bonds of Ge, ωB97M-V rightly makes SiGe slower than Si in TMAH, but with a barrier 40 kJ/mol (46%) too high. That of Ge in H₂O₂ is 57 (83%) too high, which wrongly makes it slower than Si there, though it really etches far faster. Water's own path also runs in such a bath, so a barrier above water's doesn't mean that this etchant slows the step. In our own tests, three new searches in place of the one, with an earlier and less thorough way of following them up, moved 102 barriers by 4 kJ/mol (6%) on average, 13 of them by over 10, and by at most 26. Converging and vibrating the structures again in a triple-zeta basis on every atom moved 21 smaller cases' barriers by 1.2 kJ/mol (1.4%) on average, and by at most 4. The forces leave out the grid's response. Adding it, on a finer grid, moved 34 structures' free energies by 0.3 kJ/mol on average (0.4% of a typical barrier), and by at most 3.", "separate_reactants": {"about": "The zero of every level is the cluster alone at 1 mol/L, and the etchant together with its waters at 1 mol/L, each in the continuum.", "cluster": {"centre": "Ge2", "centre's_charge": 1.02, "centre's_neighbours": [{"atoms": "Ge2–H6", "group": "H, which leaves", "length_ang": 1.54, "bond_order": 0.91, "charge": -0.11}, {"atoms": "Ge2–O1", "group": "OH", "length_ang": 1.821, "bond_order": 0.75, "charge": -0.89, "hydrogen_bonds_accepted": 0, "angle_from_the_leaving_atom": 108}, {"atoms": "Ge2–O3", "group": "OH", "length_ang": 1.821, "bond_order": 0.75, "charge": -0.89, "hydrogen_bonds_accepted": 0, "angle_from_the_leaving_atom": 108}, {"atoms": "Ge2–Si4", "group": "SiH₃", "length_ang": 2.389, "bond_order": 0.96, "charge": 0.44, "angle_from_the_leaving_atom": 122}], "highest_filled_eV": -10.414, "lowest_empty_eV": 0.973}, "etchant_with_its_waters": {"molecules": "OH⁻ + 3 H₂O", "highest_filled_eV": -9.85}}, "mechanism": "associative: the centre takes a new group, and the bond breaks afterwards", "lowest_path_found": [{"point": "the reactants' complex", "molecules": "GeSiH₅O₂⁻ + 4 H₂O", "free_energy_at_25_C_kJ_per_mol": {"ωB97M-V": 16.8, "PBE0-D3(BJ)": 10.8, "r²SCAN-D4": 5.4, "LC-ωPBE-D3(BJ)": 20.4, "CCSD(T)": 13.6, "ωB97M-V in C-PCM": 9.5}, "energy_without_thermal_terms_by_ωB97M-V_kJ_per_mol": -54.7, "centre": "Ge2", "centre's_charge": 0.98, "centre's_neighbours": [{"atoms": "Ge2–H5", "group": "H, which leaves", "length_ang": 1.549, "bond_order": 0.9, "charge": -0.13}, {"atoms": "Ge2–O1", "group": "O", "length_ang": 1.758, "bond_order": 0.94, "charge": -1.03, "hydrogen_bonds_accepted": 2, "angle_from_the_leaving_atom": 112}, {"atoms": "Ge2–O3", "group": "OH", "length_ang": 1.847, "bond_order": 0.68, "charge": -0.89, "hydrogen_bonds_accepted": 1, "angle_from_the_leaving_atom": 101}, {"atoms": "Ge2–Si4", "group": "SiH₃", "length_ang": 2.404, "bond_order": 0.93, "charge": 0.37, "angle_from_the_leaving_atom": 116}]}, {"point": "saddle 1", "what": "Between the two ends of its descents, Ge2–O7 forms and H17 moves from O7 to O9.", "unstable_mode_per_cm": "768i", "that_mode_mostly_changes": ["O7–H17", "O9–H17"], "free_energy_at_25_C_kJ_per_mol": {"ωB97M-V": 29.4, "PBE0-D3(BJ)": 28.0, "r²SCAN-D4": 19.1, "LC-ωPBE-D3(BJ)": 33.7, "CCSD(T)": 35.8, "ωB97M-V in C-PCM": 20.4}, "energy_without_thermal_terms_by_ωB97M-V_kJ_per_mol": -32.4, "centre": "Ge2", "centre's_charge": 1.01, "centre's_neighbours": [{"atoms": "Ge2–H5", "group": "H, which leaves", "length_ang": 1.538, "bond_order": 0.9, "charge": -0.12}, {"atoms": "Ge2–O1", "group": "OH", "length_ang": 1.84, "bond_order": 0.71, "charge": -0.91, "hydrogen_bonds_accepted": 0, "angle_from_the_leaving_atom": 100}, {"atoms": "Ge2–O3", "group": "OH", "length_ang": 1.814, "bond_order": 0.75, "charge": -0.93, "hydrogen_bonds_accepted": 0, "angle_from_the_leaving_atom": 111}, {"atoms": "Ge2–Si4", "group": "SiH₃", "length_ang": 2.387, "bond_order": 0.93, "charge": 0.4, "angle_from_the_leaving_atom": 121}, {"atoms": "Ge2–O7", "group": "OH", "length_ang": 2.853, "bond_order": 0.09, "charge": -0.87, "hydrogen_bonds_accepted": 2, "angle_from_the_leaving_atom": 76}], "other_changing_bonds": [{"atoms": "O7–H17", "length_ang": 1.247, "bond_order": 0.41}, {"atoms": "O9–H17", "length_ang": 1.181, "bond_order": 0.46}]}, {"point": "intermediate 1", "what": "an adduct", "molecules": "GeSiH₇O₃⁻ + 3 H₂O", "free_energy_at_25_C_kJ_per_mol": {"ωB97M-V": 21.4, "PBE0-D3(BJ)": 26.4, "r²SCAN-D4": 17.2, "LC-ωPBE-D3(BJ)": 31.8, "CCSD(T)": 31.5, "ωB97M-V in C-PCM": 13.0}, "energy_without_thermal_terms_by_ωB97M-V_kJ_per_mol": -55.7, "centre": "Ge2", "centre's_charge": 1.0, "centre's_neighbours": [{"atoms": "Ge2–H5", "group": "H, which leaves", "length_ang": 1.542, "bond_order": 0.88, "charge": -0.14}, {"atoms": "Ge2–O1", "group": "OH", "length_ang": 1.864, "bond_order": 0.65, "charge": -0.86, "hydrogen_bonds_accepted": 1, "angle_from_the_leaving_atom": 119}, {"atoms": "Ge2–O3", "group": "OH", "length_ang": 1.987, "bond_order": 0.49, "charge": -0.91, "hydrogen_bonds_accepted": 1, "angle_from_the_leaving_atom": 87}, {"atoms": "Ge2–Si4", "group": "SiH₃", "length_ang": 2.395, "bond_order": 0.93, "charge": 0.38, "angle_from_the_leaving_atom": 126}, {"atoms": "Ge2–O6", "group": "OH", "length_ang": 1.998, "bond_order": 0.49, "charge": -0.93, "hydrogen_bonds_accepted": 1, "angle_from_the_leaving_atom": 86}]}, {"point": "saddle 2", "what": "Between the two ends of its descents, Ge2–H5 breaks.", "unstable_mode_per_cm": "133i", "that_mode_mostly_changes": ["Ge2–H5"], "free_energy_at_25_C_kJ_per_mol": {"ωB97M-V": 86.1, "PBE0-D3(BJ)": 83.7, "r²SCAN-D4": 75.3, "LC-ωPBE-D3(BJ)": 96.1, "CCSD(T)": 98.3, "ωB97M-V in C-PCM": 77.7}, "energy_without_thermal_terms_by_ωB97M-V_kJ_per_mol": 18.7, "centre": "Ge2", "centre's_charge": 1.28, "centre's_neighbours": [{"atoms": "Ge2–H5", "group": "H, which leaves", "length_ang": 2.602, "bond_order": 0.11, "charge": -0.49}, {"atoms": "Ge2–O1", "group": "OH", "length_ang": 1.826, "bond_order": 0.71, "charge": -0.91, "hydrogen_bonds_accepted": 0, "angle_from_the_leaving_atom": 172}, {"atoms": "Ge2–O3", "group": "OH", "length_ang": 1.806, "bond_order": 0.75, "charge": -0.91, "hydrogen_bonds_accepted": 0, "angle_from_the_leaving_atom": 86}, {"atoms": "Ge2–Si4", "group": "SiH₃", "length_ang": 2.375, "bond_order": 0.92, "charge": 0.4, "angle_from_the_leaving_atom": 65}, {"atoms": "Ge2–O6", "group": "OH", "length_ang": 1.809, "bond_order": 0.74, "charge": -0.91, "hydrogen_bonds_accepted": 0, "angle_from_the_leaving_atom": 85}]}, {"point": "intermediate 2", "what": "an intermediate with the bond broken and a new group on the centre", "molecules": "GeSiH₆O₃ + H⁻ + 3 H₂O", "free_energy_at_25_C_kJ_per_mol": {"ωB97M-V": 80.9, "PBE0-D3(BJ)": 75.8, "r²SCAN-D4": 66.9, "LC-ωPBE-D3(BJ)": 89.5, "CCSD(T)": 89.4, "ωB97M-V in C-PCM": 70.3}, "energy_without_thermal_terms_by_ωB97M-V_kJ_per_mol": 12.7, "centre": "Ge2", "centre's_charge": 1.29, "centre's_neighbours": [{"atoms": "Ge2–H5", "group": "H, which leaves", "length_ang": 3.654, "bond_order": 0, "charge": -0.54}, {"atoms": "Ge2–O1", "group": "OH", "length_ang": 1.796, "bond_order": 0.78, "charge": -0.92, "hydrogen_bonds_accepted": 0, "angle_from_the_leaving_atom": 38}, {"atoms": "Ge2–O3", "group": "OH", "length_ang": 1.803, "bond_order": 0.76, "charge": -0.92, "hydrogen_bonds_accepted": 0, "angle_from_the_leaving_atom": 95}, {"atoms": "Ge2–Si4", "group": "SiH₃", "length_ang": 2.387, "bond_order": 0.94, "charge": 0.43, "angle_from_the_leaving_atom": 147}, {"atoms": "Ge2–O6", "group": "OH", "length_ang": 1.804, "bond_order": 0.77, "charge": -0.91, "hydrogen_bonds_accepted": 0, "angle_from_the_leaving_atom": 81}]}, {"point": "saddle 3", "what": "Between the two ends of its descents, H16 moves from O7 to H5.", "unstable_mode_per_cm": "1356i", "that_mode_mostly_changes": ["H5–H16", "O7–H16"], "free_energy_at_25_C_kJ_per_mol": {"ωB97M-V": 86.9, "PBE0-D3(BJ)": 79.1, "r²SCAN-D4": 65.7, "LC-ωPBE-D3(BJ)": 94.1, "CCSD(T)": 96.3, "ωB97M-V in C-PCM": 75.8}, "energy_without_thermal_terms_by_ωB97M-V_kJ_per_mol": 25.3, "centre": "Ge2", "centre's_charge": 1.29, "centre's_neighbours": [{"atoms": "Ge2–H5", "group": "H₂, which leaves", "length_ang": 3.571, "bond_order": 0, "charge": -0.42}, {"atoms": "Ge2–O1", "group": "OH", "length_ang": 1.797, "bond_order": 0.78, "charge": -0.92, "hydrogen_bonds_accepted": 0, "angle_from_the_leaving_atom": 80}, {"atoms": "Ge2–O3", "group": "OH", "length_ang": 1.803, "bond_order": 0.76, "charge": -0.92, "hydrogen_bonds_accepted": 0, "angle_from_the_leaving_atom": 87}, {"atoms": "Ge2–Si4", "group": "SiH₃", "length_ang": 2.387, "bond_order": 0.94, "charge": 0.43, "angle_from_the_leaving_atom": 154}, {"atoms": "Ge2–O6", "group": "OH", "length_ang": 1.804, "bond_order": 0.77, "charge": -0.91, "hydrogen_bonds_accepted": 0, "angle_from_the_leaving_atom": 43}], "other_changing_bonds": [{"atoms": "H5–H16", "length_ang": 1.052, "bond_order": 0.47}, {"atoms": "O7–H16", "length_ang": 1.212, "bond_order": 0.43}]}, {"point": "the products' complex", "molecules": "GeSiH₅O₃⁻ + H₂ + 3 H₂O", "free_energy_at_25_C_kJ_per_mol": {"ωB97M-V": -11.4, "PBE0-D3(BJ)": -5.9, "r²SCAN-D4": -22.6, "LC-ωPBE-D3(BJ)": -3.0, "CCSD(T)": -13.4, "ωB97M-V in C-PCM": -15.8}, "energy_without_thermal_terms_by_ωB97M-V_kJ_per_mol": -59.8, "centre": "Ge2", "centre's_charge": 1.29, "centre's_neighbours": [{"atoms": "Ge2–H5", "group": "H₂, which leaves", "length_ang": 3.809, "bond_order": 0, "charge": 0.0}, {"atoms": "Ge2–O1", "group": "O", "length_ang": 1.738, "bond_order": 0.98, "charge": -1.04, "hydrogen_bonds_accepted": 2}, {"atoms": "Ge2–O3", "group": "OH", "length_ang": 1.834, "bond_order": 0.68, "charge": -0.91, "hydrogen_bonds_accepted": 0}, {"atoms": "Ge2–Si4", "group": "SiH₃", "length_ang": 2.398, "bond_order": 0.91, "charge": 0.38}, {"atoms": "Ge2–O6", "group": "OH", "length_ang": 1.825, "bond_order": 0.71, "charge": -0.93, "hydrogen_bonds_accepted": 0}], "imaginary_modes_counted_as_real_per_cm": ["37i"]}], "barrier": {"at_25_C_kJ_per_mol": {"ωB97M-V": 86.9, "PBE0-D3(BJ)": 83.7, "r²SCAN-D4": 75.3, "LC-ωPBE-D3(BJ)": 96.1, "CCSD(T)": 98.3, "ωB97M-V in C-PCM": 77.7}, "range_over_the_methods_kJ_per_mol": 23.0, "that_range_as_percent_of_ωB97M-V's_barrier": 26, "by_ωB97M-V_it_runs": "from the separate reactants to saddle 3", "its_parts_by_ωB97M-V_kJ_per_mol": {"energy_in_a_vacuum": -48.4, "the_continuum": 73.7, "zero_point_energy": 2.1, "thermal_enthalpy": -5.8, "minus_T_times_entropy": 65.3}, "the_same_rise_by_the_structures'_B3LYP-D4_kJ_per_mol": 91.0}, "rates": [{"celsius": 25, "barrier_by_ωB97M-V_kJ_per_mol": 86.9, "log10_of_the_rate_per_second_with_1_mol_per_L_of_etchant": {"ωB97M-V": -2.4, "PBE0-D3(BJ)": -1.9, "r²SCAN-D4": -0.4, "LC-ωPBE-D3(BJ)": -4.0, "CCSD(T)": -4.4, "ωB97M-V in C-PCM": -0.8}, "log10_of_the_dilute_rate_constant_from_the_separate_reactants_by_ωB97M-V_L_per_mol_s": -2.4}, {"celsius": 80, "barrier_by_ωB97M-V_kJ_per_mol": 98.7, "log10_of_the_rate_per_second_with_1_mol_per_L_of_etchant": {"ωB97M-V": -1.7, "PBE0-D3(BJ)": -1.2, "r²SCAN-D4": 0.1, "LC-ωPBE-D3(BJ)": -3.0, "CCSD(T)": -3.3, "ωB97M-V in C-PCM": -0.3}}], "another_path": {"mechanism": "associative: the centre takes a new group, and the bond breaks afterwards", "points": ["the reactants' complex", "saddle 1", "intermediate 1", {"point": "saddle 4", "what": "Between the two ends of its descents, Ge2–H5 breaks and H17 moves from O7 to H5.", "unstable_mode_per_cm": "1000i", "that_mode_mostly_changes": ["O7–H17", "H5–H17"], "free_energy_at_25_C_kJ_per_mol": {"ωB97M-V": 95.3, "PBE0-D3(BJ)": 87.7, "r²SCAN-D4": 71.2, "LC-ωPBE-D3(BJ)": 103.9, "CCSD(T)": 108.8, "ωB97M-V in C-PCM": 86.0}, "energy_without_thermal_terms_by_ωB97M-V_kJ_per_mol": 38.4, "centre": "Ge2", "centre's_charge": 1.24, "centre's_neighbours": [{"atoms": "Ge2–H5", "group": "H₂, which leaves", "length_ang": 2.113, "bond_order": 0.21, "charge": -0.33}, {"atoms": "Ge2–O1", "group": "OH", "length_ang": 1.811, "bond_order": 0.74, "charge": -0.91, "hydrogen_bonds_accepted": 0, "angle_from_the_leaving_atom": 87}, {"atoms": "Ge2–O3", "group": "OH", "length_ang": 1.856, "bond_order": 0.65, "charge": -0.93, "hydrogen_bonds_accepted": 0, "angle_from_the_leaving_atom": 174}, {"atoms": "Ge2–Si4", "group": "SiH₃", "length_ang": 2.381, "bond_order": 0.91, "charge": 0.4, "angle_from_the_leaving_atom": 74}, {"atoms": "Ge2–O6", "group": "OH", "length_ang": 1.811, "bond_order": 0.74, "charge": -0.91, "hydrogen_bonds_accepted": 0, "angle_from_the_leaving_atom": 87}], "other_changing_bonds": [{"atoms": "H5–H17", "length_ang": 1.005, "bond_order": 0.47}, {"atoms": "O7–H17", "length_ang": 1.245, "bond_order": 0.41}]}, "the products' complex"], "barrier_at_25_C_kJ_per_mol": {"ωB97M-V": 95.3, "PBE0-D3(BJ)": 87.7, "r²SCAN-D4": 71.2, "LC-ωPBE-D3(BJ)": 103.9, "CCSD(T)": 108.8, "ωB97M-V in C-PCM": 86.0}}, "net_reaction": {"about": "That bond's reaction with the neutral reagent, between separate molecules in the continuum with no explicit water, each at 1 mol/L but for water, which is pure. Against eight measured equilibria, ωB97M-V's net reactions are 28 kJ/mol (109%) too favourable for the four in which HF replaces a borate's OH, and 6 (47%) off on average for the rest.", "smiles": "O + [OH][GeH]([OH])[SiH3] >> [H][H] + [OH][Ge]([OH])([OH])[SiH3]", "free_energy_at_25_C_kJ_per_mol": {"ωB97M-V": -24.1, "PBE0-D3(BJ)": -19.6, "r²SCAN-D4": -32.7, "LC-ωPBE-D3(BJ)": -20.0, "CCSD(T)": -22.8, "ωB97M-V in C-PCM": -29.4}, "energy_without_thermal_terms_by_ωB97M-V_kJ_per_mol": -11.9}, "starts_in_the_search": 8576, "series": ["Ge–H, with OH or SiH₃ on the centre, in which what changes is the number of SiH₃ groups on the centre", "Ge(SiH₃)–H, with H or OH on the centre, in which what changes is the number of OH groups on the centre", "Ge(SiH₃)(OH)₂–H with each etchant"], "structures_ang": {"the separate cluster": ["O 0.679 1.794 0.522", "Ge 0.283 0.341 -0.503", "O 1.785 -0.688 -0.559", "Si -1.330 -0.910 0.736", "H 1.128 2.487 0.011", "H -0.002 0.835 -1.933", "H 2.411 -0.379 -1.233", "H -2.564 -0.099 0.873", "H -1.626 -2.170 0.012", "H -0.765 -1.211 2.075"], "the reactants' complex": ["O -1.458 0.018 -0.121", "Ge -0.261 -0.876 -1.048", "O 1.246 -1.127 -0.009", "Si 0.422 0.365 -2.990", "H -0.700 -2.339 -1.302", "O 0.379 -2.191 2.409", "O 2.111 1.450 0.622", "O -0.473 2.284 0.635", "O -2.144 -1.003 2.157", "H -1.902 -0.618 1.241", "H 1.635 -0.253 0.231", "H 0.944 1.692 -2.572", "H 1.488 -0.350 -3.742", "H -0.734 0.580 -3.902", "H 0.753 -1.846 1.565", "H 2.442 1.522 1.530", "H 1.191 1.825 0.652", "H -0.654 2.930 -0.064", "H -0.537 -1.829 2.409", "H -0.896 1.407 0.312", "H -2.854 -1.639 1.985"], "saddle 1": ["O 3.973 -0.159 -0.365", "Ge 2.230 -0.094 0.223", "O 1.914 1.686 0.069", "Si 0.841 -1.393 -1.221", "H 2.438 -0.486 1.695", "O -2.660 -1.360 0.559", "O -0.421 -0.188 1.273", "O -2.982 1.059 -0.912", "O -0.757 2.037 0.374", "H 4.035 -0.040 -1.325", "H 0.946 1.901 0.157", "H 0.376 -2.621 -0.532", "H -0.315 -0.585 -1.672", "H 1.623 -1.802 -2.421", "H -1.779 -0.975 0.871", "H -0.247 -0.158 2.224", "H -0.622 0.977 0.877", "H -2.426 -2.134 0.027", "H -2.982 0.173 -0.491", "H -2.201 1.501 -0.491", "H -0.984 2.659 1.081"], "intermediate 1": ["O 0.335 1.314 0.381", "Ge 0.359 -0.189 -0.721", "O 1.414 -1.101 0.696", "Si 2.140 -0.230 -2.322", "H -0.696 -1.295 -0.515", "O -0.976 0.679 -1.926", "O -1.606 0.633 2.222", "O -0.273 -1.806 2.625", "O -3.128 0.875 -0.240", "H -0.097 2.041 -0.094", "H 2.184 -0.584 0.978", "H 3.452 -0.021 -1.652", "H 1.973 0.818 -3.364", "H 2.181 -1.553 -3.004", "H -0.656 1.503 -2.324", "H -1.270 -0.261 2.460", "H -0.885 0.977 1.643", "H 0.420 -1.550 1.942", "H 0.201 -1.832 3.469", "H -2.700 0.733 0.630", "H -2.373 0.847 -0.884"], "saddle 2": ["O -1.435 1.990 -2.510", "Ge -0.595 0.806 -1.402", "O 0.489 1.944 -0.514", "Si 0.354 -0.865 -2.798", "H 0.672 -1.075 -0.126", "O -1.988 0.371 -0.333", "O -0.903 -1.302 1.652", "O 0.467 0.142 3.530", "O 2.100 0.449 1.214", "H -1.860 2.711 -2.020", "H 1.081 1.488 0.130", "H -0.257 -2.172 -2.470", "H 0.062 -0.558 -4.230", "H 1.822 -0.875 -2.615", "H -1.729 -0.239 0.393", "H -1.177 -2.227 1.749", "H -0.184 -1.297 0.908", "H -0.108 -0.409 2.944", "H -0.059 0.933 3.725", "H 1.606 -0.258 0.693", "H 1.639 0.445 2.081"], "intermediate 2": ["O 1.125 0.780 -1.022", "Ge 1.257 -0.845 -0.271", "O -0.217 -1.803 -0.670", "Si 3.189 -2.002 -1.063", "H -0.512 2.339 0.013", "O 1.318 -0.639 1.520", "O -0.838 0.989 2.037", "O -2.450 1.497 -1.309", "O -2.457 -0.647 0.445", "H 0.449 1.394 -0.582", "H -1.040 -1.416 -0.271", "H 3.264 -3.320 -0.389", "H 4.389 -1.191 -0.746", "H 3.061 -2.180 -2.529", "H 0.578 -0.060 1.829", "H -0.713 1.615 1.243", "H -0.959 1.560 2.812", "H -1.673 1.890 -0.796", "H -3.167 2.140 -1.201", "H -2.010 -0.166 1.175", "H -2.594 0.065 -0.225"], "saddle 3": ["O 1.211 0.693 -1.024", "Ge 1.296 -0.895 -0.187", "O -0.154 -1.866 -0.642", "Si 3.283 -2.078 -0.781", "H -0.832 0.898 2.050", "O 1.214 -0.586 1.589", "O -0.659 2.170 0.188", "O -2.793 1.398 -1.191", "O -2.339 -0.717 0.574", "H 0.535 1.298 -0.596", "H -0.977 -1.492 -0.233", "H 3.293 -3.374 -0.062", "H 4.454 -1.259 -0.388", "H 3.277 -2.301 -2.246", "H 0.431 -0.015 1.812", "H -0.746 1.520 1.207", "H -0.439 3.074 0.460", "H -2.029 1.820 -0.700", "H -3.568 1.935 -0.968", "H -1.824 -0.178 1.221", "H -2.636 -0.045 -0.082"], "the products' complex": ["O 0.437 -1.184 -0.779", "Ge -0.103 0.452 -0.550", "O -1.889 0.416 -0.963", "Si 1.011 2.200 -1.755", "H -2.390 3.498 -0.566", "O -0.033 0.910 1.215", "O 2.433 -1.772 0.825", "O 0.328 -1.522 2.658", "O -1.080 -2.826 0.606", "H 0.042 0.105 1.779", "H -2.285 1.301 -0.913", "H 0.776 2.023 -3.210", "H 0.492 3.523 -1.328", "H 2.468 2.128 -1.480", "H -2.941 3.444 -1.090", "H 1.702 -1.560 0.156", "H 2.691 -2.688 0.643", "H -0.301 -2.025 2.094", "H 1.180 -1.650 2.180", "H -0.536 -2.204 0.019", "H -2.001 -2.566 0.459"], "saddle 4": ["O 0.909 -1.748 0.512", "Ge -0.299 -0.700 1.360", "O -0.741 -1.939 2.670", "Si 0.375 1.148 2.701", "H 0.243 0.843 0.021", "O -1.903 -0.738 0.521", "O 0.316 0.966 -2.224", "O -2.290 0.492 -1.975", "O 2.075 -1.010 -1.933", "H 1.288 -1.377 -0.317", "H -1.051 -2.774 2.288", "H 0.293 0.897 4.166", "H 1.778 1.468 2.339", "H -0.504 2.292 2.353", "H -1.946 -0.253 -0.335", "H 0.608 1.865 -2.440", "H 0.285 0.931 -0.980", "H -2.550 -0.201 -2.600", "H -1.338 0.701 -2.195", "H 1.496 -0.224 -2.146", "H 2.957 -0.639 -1.786"]}, "run_times": ["search by a learned potential (OrbMol-v2) plus a model of solvation, 3 runs (11 to 21 atoms): 84 to 923 s each on 16 vCPUs (AMD EPYC).", "convergence of saddles, with the descents to their ends, by B3LYP-D4 in C-PCM water, in PySCF, 4 runs (21 atoms): 436 to 528 s each on 8 vCPUs (AMD EPYC).", "relaxation of the lowest candidates by B3LYP-D4 in C-PCM water, in PySCF, 5 runs (21 atoms): 27 to 317 s each on 8 vCPUs (AMD EPYC).", "vibrations by B3LYP-D4 in C-PCM water, in PySCF, 8 runs (21 atoms): 321 to 483 s each on 16 vCPUs (AMD EPYC).", "search by a learned potential (OrbMol-v2) plus a model of solvation, 3 runs (2 to 10 atoms): 10 to 291 s each on 4 vCPUs (AMD EPYC).", "relaxation of the lowest candidates by B3LYP-D4 in C-PCM water, in PySCF, 5 runs (2 to 11 atoms): 12 to 108 s each on 4 vCPUs (AMD EPYC).", "vibrations by B3LYP-D4 in C-PCM water, in PySCF, 5 runs (2 to 11 atoms): 4 to 236 s each on 4 vCPUs (AMD EPYC, Intel Xeon).", "def2-TZVPD single points in PySCF, in four functionals in SMD water, and in ωB97M-V also in C-PCM and a vacuum, 13 runs (2 to 21 atoms): 5 to 637 s each on 4 vCPUs (AMD EPYC, Intel Xeon)."]}